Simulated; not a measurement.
{"formula": "Cd3AsI3", "space_group": "Pm", "property": "spin–orbit splittings at the band edges", "method": {"name": "r²SCAN with spin–orbit coupling", "program": "dft", "known_error": "In our tests on 11 semiconductors with no atom heavier than tellurium, r²SCAN's split-off energies were typically 5% under the measured ones (in Carrier and Wei, arXiv:cond-mat/0403409), while its gaps are usually too narrow, and its spin splittings have had only one test against measurement (Sakano et al., arXiv:1205.3005)."}, "notes": ["The bands, and so the gap, were made self-consistent with spin–orbit coupling, with no atom moved.", "The remaining notes are on the crystal's structure and ground state.", "The gap in r²SCAN+rVV10 is typically 20 to 30% too narrow, by our tests."], "structure": {"cell": {"a": 7.355, "b": 4.53, "c": 7.696, "beta": 90.32}, "sites": [["Cd", "1a", 0, 0, 0], ["Cd", "1a", 0.4744, 0, 0.7452], ["Cd", "1b", 0.0367, 0.5, 0.5704], ["As", "1a", 0.1307, 0, 0.6947], ["I", "1a", 0.6283, 0, 0.0808], ["I", "1b", 0.1459, 0.5, 0.2007], ["I", "1b", 0.632, 0.5, 0.5522]], "relaxed_in": "r²SCAN+rVV10", "starting_structure": "a calculated one from the Materials Project"}, "values": {"r²SCAN_gap_without_the_coupling_eV": 1.46, "r²SCAN_gap_with_the_coupling_eV": 1.41, "valence_top_at": "Γ", "conduction_bottom_at": "Γ", "valence_spin_splitting_meV": 0, "valence_spin_splitting_coefficient_α_eV_Å": 0.08, "conduction_spin_splitting_meV": 0, "conduction_spin_splitting_coefficient_α_eV_Å": 0.25}, "ground_state": {"method": "r²SCAN+rVV10", "program": "dft", "energy_above_hull_meV_per_atom": 15, "magnetic_order": "none"}, "notes_on_the_results": {"notes": ["Without the coupling, neither edge is a threefold level that lies clear of the other bands, so no split-off energy is given.", "Spins at the valence edge: the band's two branches lie within 1 meV of each other. Near Γ they part by 2αk, with a linear coefficient α of 0.08 eV Å along [0 1 0], under 0.05 roughly along [2 0 −1], and next to nothing at right angles to both. The spins keep mostly to one axis, roughly along [3 0 −1]. Their component along it makes up 92% of their squared length, with each direction of k weighted by its splitting squared. But the spin–orbit field that splits the branches keeps less to one axis than the spins do, since they follow it more fully along some axes than along others. The field's share, which is the largest α² over the sum of α² along α's three principal axes, is 86%, and counts as the overall share. Rashba's pattern makes up 76% of the spins' squared length, with the same weights.", "Spins at the conduction edge: the band's two branches lie within 1 meV of each other. Near Γ they part by 2αk, with a linear coefficient α of 0.25 eV Å along [0 0 1], 0.17 along [0 1 0], and next to nothing at right angles to both. The spins circle round the point at right angles to k, in Rashba's pattern. Their component along any one axis makes up at most 70% of their squared length, with each direction of k weighted by its splitting squared. Rashba's pattern makes up 88% of the spins' squared length, with the same weights."]}, "run_times": {"this_property": ["r²SCAN single point, 2 runs (7 atoms): 17 s (45 k-points) and 25 s (144 k-points) on 4 vCPUs (Intel Xeon).", "r²SCAN single point with band energies, 2 runs (7 atoms, 45 k-points): 19 s (bands at 5 k-points) and 46 s (bands at 64 k-points) on 4 vCPUs (Intel Xeon).", "r²SCAN+SOC single point with band energies (7 atoms, 45 k-points, with a search for the band edges over many further k-points): 85 s on 16 vCPUs (Intel Xeon).", "Together these used 30 vCPU-minutes."]}}